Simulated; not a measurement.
{"material": "amorphous Hf₅₈Al₄₂ oxide", "nominal_atomic_percent": {"Al": 15.05, "Hf": 20.79, "O": 64.16}, "how_its_cells_were_made": "The learned potential PET-MAD-S 1.6 cooled 6 melts of about 101 atoms (starting temperature 4000 to 4400 K) at 87 to 97 K/ps, with its pressure corrected to DFT's, to 45% of their starting temperature, and then to 300 K in a few ps. VASP, in r²SCAN+rVV10 without spin, then relaxed each glass's atoms and volume at 0 K. Springs kept the hot anions from pairing. So fast a quench leaves more disorder than a real glass has, and the composition may really crystallise or unmix.", "cell": "Number 3 of 6. One cell's values scatter about the glass's.", "atoms_in_the_cell": {"Al": 16, "Hf": 21, "O": 66}, "structure": {"method": "A learned potential's quench, last relaxed in r²SCAN+rVV10 by our DFT code.", "cubic_cell_side_angstrom": 10.631, "positions_angstrom": {"Al": [[5.25, 2.9, 3.83], [1.0, 9.61, 9.89], [10.09, 2.37, 10.49], [6.91, 1.87, 6.36], [3.06, 4.93, 7.3], [0.1, 2.03, 3.1], [6.53, 9.5, 7.16], [3.6, 1.91, 6.32], [7.82, 2.45, 3.21], [1.7, 2.42, 8.51], [6.11, 4.86, 5.91], [10.02, 2.0, 5.9], [4.98, 1.3, 8.67], [8.93, 4.85, 4.76], [0.81, 9.29, 2.47], [9.7, 0.66, 8.08]], "Hf": [[7.77, 3.72, 8.71], [8.44, 10.2, 4.43], [5.43, 3.19, 0.37], [8.68, 7.26, 6.78], [5.34, 6.39, 8.76], [1.55, 7.31, 4.77], [5.58, 8.29, 4.49], [5.84, 0.09, 2.28], [4.08, 5.88, 3.03], [2.73, 5.03, 10.39], [7.06, 5.59, 1.76], [8.96, 10.57, 1.11], [1.14, 10.02, 6.37], [6.46, 9.13, 10.15], [1.29, 7.2, 7.95], [8.66, 6.89, 10.04], [1.2, 4.11, 4.97], [2.74, 1.32, 0.71], [2.91, 0.32, 3.81], [0.16, 5.67, 2.27], [3.35, 8.48, 0.47]], "O": [[0.94, 2.05, 4.8], [7.66, 8.44, 8.17], [1.38, 9.45, 4.38], [6.97, 3.66, 6.81], [3.88, 2.06, 4.48], [5.25, 4.7, 1.85], [2.75, 3.51, 6.25], [3.27, 3.36, 0.72], [2.07, 4.12, 8.65], [7.46, 5.8, 8.47], [1.45, 1.06, 2.43], [9.56, 3.65, 9.47], [4.01, 1.01, 2.23], [5.11, 4.55, 4.46], [9.92, 3.82, 5.83], [1.74, 5.8, 6.35], [9.23, 1.82, 4.22], [6.69, 6.91, 0.05], [0.37, 3.78, 3.03], [4.59, 1.36, 10.45], [0.8, 7.51, 2.79], [8.11, 4.3, 3.23], [2.18, 5.43, 3.69], [6.29, 2.51, 9.21], [5.25, 1.69, 6.91], [4.81, 4.84, 9.83], [3.23, 1.67, 8.19], [5.89, 10.35, 8.58], [9.06, 6.2, 1.29], [2.28, 8.42, 6.74], [7.77, 0.72, 2.74], [2.58, 9.36, 2.11], [3.66, 7.43, 4.32], [1.62, 7.95, 9.84], [7.27, 4.22, 0.25], [7.68, 5.79, 5.62], [3.09, 6.27, 8.59], [0.21, 9.74, 0.78], [9.8, 9.86, 2.96], [8.53, 1.85, 7.32], [0.96, 5.25, 0.56], [9.96, 6.78, 8.49], [4.72, 8.11, 9.5], [0.47, 1.7, 7.46], [8.5, 8.76, 0.03], [6.93, 9.25, 3.31], [10.35, 5.86, 4.43], [9.35, 0.87, 9.82], [1.15, 2.03, 10.17], [3.39, 6.55, 1.17], [9.85, 0.09, 6.05], [0.25, 9.85, 8.33], [5.62, 8.18, 6.47], [8.14, 8.44, 5.36], [6.99, 0.14, 0.52], [4.83, 5.39, 7.01], [5.97, 6.78, 3.12], [10.62, 7.84, 6.26], [4.67, 9.98, 3.98], [9.67, 1.96, 1.54], [6.11, 2.41, 2.27], [2.6, 10.26, 10.19], [7.08, 0.07, 5.99], [6.72, 2.35, 4.64], [2.77, 0.39, 5.92], [5.15, 9.18, 1.11]]}}, "density": {"method": "The volume that VASP's r²SCAN+rVV10 gave after the learned potential's quench.", "known_error": "It was 4% from the measured density (root mean square) in 45 oxide glasses and dense films.", "g_per_cm3": 7.24}, "thermal_conductivity": {"method": "Calculated by the harmonic theory of Allen and Feldman, in r²SCAN+rVV10 without spin, by our plane-wave PAW DFT code. That relaxed the cell's atoms again at its volume, to 0.003 eV/Å, and found its force constants by perturbation theory, at 500 eV and Γ. They were interpolated to 4×4×4 wavevectors, with the long-ranged forces of the Born charges. A mode's diffusivity sums its couplings to the others by the heat flux, and we gave that sum's delta function a Gaussian's standard deviation of 1.3 meV, which is four spacings of the lower half of the modes. The modes have Bose–Einstein statistics, and the structure is frozen at every temperature. Anharmonicity, the long free paths of sound waves, any electrons' heat and a film's interfaces are left out.", "known_error": "It usually reads low, and it failed its check on films. For about 55 bulk oxide glasses at room temperature, it gave a median 0.8 of the measured value, and 0.65 to 1.1 for eight in ten. About a quarter of those were measured as diffusivities, which we multiplied by our own heat capacities. For 19 oxide and nitride films the median was 0.8 too, but that range was 0.5 to 1.6, and it predicted the changes between one laboratory's films no better than assuming none. In–Zn and In–Ga–Zn oxides read 0.45 to 0.75, and no oxide of Hf or Zr could be checked. Other temperatures are nearly unchecked, and the cold values can be much lower still, as Si₃N₄'s was at 100 K.", "at_300_k_w_per_m_k": 0.847, "along_x_y_and_z_at_300_k_w_per_m_k": [0.841, 0.776, 0.924], "by_temperature_w_per_m_k": {"100 K": 0.36, "150 K": 0.527, "200 K": 0.664, "250 K": 0.769, "300 K": 0.847, "400 K": 0.948, "500 K": 1.01, "600 K": 1.04}}, "dielectric_response": {"method": "Perturbation theory in r²SCAN+rVV10 by our DFT code, on a shifted 2×2×2 mesh, with the ions' part from the harmonic modes at Γ. One soft mode can dominate that part in a cell.", "known_error": "These weren't themselves checked against measurements. In 356 oxide cells both constants were a median 2% above those of a method in VASP, whose static constant erred by about 25% against measured oxides. That one was 1.6 to 1.8 times too high for five of nine films with much La or Zr, and only 0.4 to 0.6 of the four highest measured constants, those of Nb₂O₅, SrTa₂O₆, LaLuO₃ and a bismuth borate.", "electronic_dielectric_constant": 3.78, "static_dielectric_constant": 15.0, "mean_born_charges_e": {"Al": 2.95, "Hf": 4.77, "O": -2.23}}, "run_times": ["r²SCAN+rVV10 relaxation, perturbation theory with a field and Allen–Feldman sums in our DFT code (103 atoms): 715 s on 16 vCPUs (AMD EPYC)."]}